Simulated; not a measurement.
{"formula": "Rb2HgSnBr6", "space_group": "R-3", "property": "Bader charges", "method": {"name": "r²SCAN+rVV10, with Bader's analysis of the density", "program": "our DFT code", "known_error": "In our tests on over 100 crystals, our DFT code's and VASP's mean charges of an element differed by 0.01 e in the median, and by about 0.3 e at most, in perchlorates, where our DFT code's match a calculation with all the electrons."}, "notes": ["A Bader charge is not an oxidation state: in a salt it's usually smaller, and in an alloy it also counts how the atoms share the space.", "Our own script averages the atoms' charges, and gives any maximum of the density on a bond between two like atoms of a non-metal or metalloid to those atoms.", "The values leave out spin–orbit coupling."], "caution": "The crystal's structure or ground state is in some doubt; see the notes after the results.", "structure": {"cell": {"a": 8.012, "c": 18.754}, "sites": [["Rb", "6c", 0, 0, 0.246], ["Hg", "3a", 0, 0, 0], ["Sn", "3b", 0, 0, 0.5], ["Br", "18f", 0.0069, 0.4335, 0.7494]], "relaxed_in": "r²SCAN+rVV10", "starting_structure": "a calculated one from the Open Quantum Materials Database"}, "values": {"mean_charges_e": {"Rb": 0.88, "Hg": 0.74, "Sn": 1.22, "Br": -0.62}, "mean_basin_volumes_Å3": {"Rb": 31.4, "Hg": 21.1, "Sn": 21.8, "Br": 40.3}}, "ground_state": {"method": "r²SCAN+rVV10", "program": "our DFT code", "energy_above_hull_meV_per_atom": 53, "magnetic_order": "none"}, "notes_on_the_results": {"notes": ["The remaining notes are on the crystal's structure and ground state.", "At its size, the gap in r²SCAN+rVV10 is typically 20 to 40% too narrow, by our tests, and can be under half the real one."]}, "run_times": {"this_property": ["Our DFT code, r²SCAN+rVV10 single point with Bader charges (10 atoms, 5×5×5 k-mesh): 27 s on 4 vCPUs (Intel Xeon)."]}}